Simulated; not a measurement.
{"formula": "CoSbS3", "space_group": "Pnma", "property": "point defect", "of": {"defect": "Sn on Sb's site"}, "method": {"name": "HSE06 supercell at one k-point, with the atoms held where r²SCAN left them after a search in PBEsol, and corrected for its size", "program": "VASP 6.6.1, with our DFT code for the band gap and the permittivities, and pydefect 0.10.1 for the correction"}, "notes": ["Charges from +1 to −1 were calculated, in a supercell of 80 atoms whose images lie 11.1 Å apart. There, at one mean-value k-point, away from Γ, VASP relaxed eight defect structures with PBEsol, and then, with r²SCAN, the best at each charge that the defect held. A relaxation stops, often at its first step in the second functional, once it is predicted to gain under 4 meV more in the first or 8 meV in the second, and that gain is counted. One that runs out of steps may have up to 50 meV left. The size correction (after Kumagai and Oba) uses a static permittivity of 19 to 62 by axis.", "VASP then ran HSE06 on three of the defect's structures and on the perfect cell, with the atoms held. Those are the states that were stable in r²SCAN or might become so, and the hybrid hasn't tested any other charge. The valence-band top is the perfect cell's highest level, moved by r²SCAN's step from its k-point to the true top, and the gap of 1.1 eV is HSE06's by our DFT code. These values leave out spin–orbit coupling, which hardly changes the ground state's gap.", "Only the nearest neighbours are listed, so longer bonds may be left out.", "HSE06 may make the gap of a non-magnetic compound of Co far too wide, as it does pyrite's by over 1 eV, so levels may lie nearer one edge or both than is given."], "caution": "Some of these results are doubtful; see the notes after them.", "values": {"host_band_gap_eV": 1.05, "stable_charges": [0, -1], "transition_levels": [{"charges": "0/-1", "above_valence_band_eV": null, "below_conduction_band_eV": null}]}, "structure": {"cell": {"a": 8.502, "b": 3.537, "c": 12.551}, "sites": [["Co", "4c", 0.1565, 0.25, 0.0463], ["Sb", "4c", 0.0191, 0.25, 0.6653], ["S", "4c", 0.1831, 0.25, 0.4925], ["S", "4c", 0.2813, 0.25, 0.2067], ["S", "4c", 0.4991, 0.25, 0.5969]], "relaxed_in": "r²SCAN", "starting_structure": "a calculated one from the Alexandria database"}, "ground_state": {"method": "r²SCAN", "program": "our DFT code", "energy_above_hull_meV_per_atom": 36, "magnetic_order": "none"}, "notes_on_the_results": {"notes": ["A carrier is widely spread in the hybrid. In so small a cell its exchange with itself and the size correction then make its level too deep, so that isn't settled. In our tests such acceptors came out 0.15 to 0.35 eV deeper than measured.", "As the Fermi level rises through the gap, the defect's charge goes from 0 to −1. (0/−1) isn't settled, and came out 0.12 eV above the valence-band top and 0.93 eV below the conduction-band bottom. No positive state was found to be stable in the gap (though the crossing (+1/0) lies only 0.09 eV inside the valence band).", "Counting from the valence-band top, the study from r²SCAN's energies, in the same gap, has (0/−1) shallow, about 0.011 eV from the valence-band top by a hydrogen-like model.", "At a charge of −1, it has 6 S at 2.61 to 3.11 Å, where Sb had 6 S at 2.51 to 3.16 Å. At a charge of 0, with one unpaired electron, it has 6 S at 2.57 to 3.10 Å, where Sb had 6 S at 2.51 to 3.16 Å.", "At a charge of 0 a carrier has a wide orbital, which in so small a cell gains up to 0.09 eV too much by exchange with itself, so it may be bound that much less.", "The remaining notes are on the crystal's structure and ground state.", "In r²SCAN, a gap as narrow as this crystal's is often half the real one, or less."], "on_the_method": {"known_error": "Twenty donors' levels were 0.13 eV from measured ones on average, but the eight deeper than 0.1 eV were 0.3 off and the worst 1.2."}}, "run_times": {"this_property": ["Our DFT code, r²SCAN single point (20 atoms, 32 k-points): 16 s on 4 vCPUs (Intel Xeon).", "Our DFT code, r²SCAN single point (20 atoms, 165 k-points): 17 s on 16 vCPUs (Intel Xeon).", "Our DFT code, HSE06 single point with band energies (20 atoms, 48 k-points, bands at 5 k-points): 94 s on 32 vCPUs (AMD EPYC).", "Our DFT code, r²SCAN single point with band energies (20 atoms, 64 k-points, bands at 4 k-points): 33 s on 4 vCPUs (Intel Xeon).", "Our DFT code, r²SCAN DFPT Γ-point phonons, permittivity and Born charges with their ground state (20 atoms, 60 k-points, further k-points of its own for the field's response): 5.7 min on 16 vCPUs (Intel Xeon).", "Our DFT code, r²SCAN DFPT Γ-point phonons with their ground state (20 atoms, 240 k-points): 4.7 min on 16 vCPUs (Intel Xeon).", "pydefect, finite-size charge corrections, 10 runs: 2 s each on 4 vCPUs, summing to 20 s.", "Its runs, timed or not, include those on the perfect crystal, and the semilocal search for the defect's structures."]}}